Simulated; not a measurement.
{"formula": "Ca6Br5Cl7", "space_group": "Amm2", "property": "refractive index and optical absorption", "method": {"name": "r²SCAN+rVV10 by independent particles, moved to HSE06's gap, without excitons, local fields, phonons or spin–orbit coupling", "program": "dft", "known_error": "In our tests on 54 crystals with direct gaps over 1.2 eV, it missed the refractive index measured below the gap by 3% on average, while Abbe numbers were about a quarter too high, and absorption near the edge was often only half the measured."}, "notes": ["The onsets rest on HSE06's gap, which is too narrow in such halides, and leave out excitons, which lower a real edge and so take back part of that error. In our tests on five, that gap lay from 1.5 eV under the measured edge of absorption to 0.3 above it.", "The remaining notes are on the crystal's structure and ground state.", "The gap of a halide in r²SCAN+rVV10 is typically 25 to 35% too narrow, by our tests."], "values": {"refractive_index_at_long_wavelengths": 1.7, "electronic_permittivity": 2.88, "refractive_index_at_589_nm": 1.72, "refractive_index_at_589_nm_by_polarisation": {"along a": 1.74, "along b": 1.69, "along c": 1.73}, "birefringence_at_long_wavelengths": 0.04, "birefringence_at_589_nm": 0.043, "abbe_number": 41, "onset_of_direct_absorption_at_1_per_μm_eV": 6.62, "onset_above_band_gap_eV": 0.38, "onset_of_direct_absorption_at_10_per_μm_eV": 6.95, "direct_absorption_at_589_nm_per_μm": 0, "efficiency_of_an_ideal_solar_cell_0.5_μm_thick_by_direct_absorption_percent": 0.0}, "structure": {"cell": {"a": 12.661, "b": 8.936, "c": 9.54}, "sites": [["Ca", "2a", 0, 0, 0], ["Ca", "2b", 0.5, 0, 0.4848], ["Ca", "4c", 0.1617, 0, 0.4815], ["Ca", "4c", 0.3329, 0, 0.9832], ["Br", "2a", 0, 0, 0.6919], ["Br", "4c", 0.3308, 0, 0.6836], ["Br", "4c", 0.3318, 0, 0.2835], ["Cl", "2a", 0, 0, 0.2906], ["Cl", "4e", 0.5, 0.1953, 0.9836], ["Cl", "8f", 0.1653, 0.1957, 0.9883]], "relaxed_in": "r²SCAN+rVV10", "starting_structure": "a calculated one from the Alexandria database"}, "ground_state": {"method": "r²SCAN+rVV10", "program": "dft", "energy_above_hull_meV_per_atom": 15, "magnetic_order": "none"}, "notes_on_the_results": {"notes": ["Every transition is moved up by 0.87 eV, which makes the least direct gap 6.24 eV, as in HSE06. That is also its band gap.", "The transition across r²SCAN+rVV10's least direct gap, at Γ, is weak: its Kane energy 2|p|²/m is 0.02 eV, as a mean over polarisations (0.00 along a, 0.05 along b and 0.00 along c). The first transition at that point whose mean Kane energy is 1 eV or more lies 0.33 eV higher.", "Direct absorption that is under 1 per μm, but can still matter in a thick piece, begins at the least direct gap of 6.24 eV.", "Some polarisation reaches 1 per μm at 6.57 eV, and at 6.78 eV all of them do, a spread of 0.21 eV. By axis, it is first reached at 6.78 eV along a, 6.70 eV along b and 6.57 eV along c.", "Up to 13 eV, the mean ε₂, smoothed by 0.1 eV, has peaks of 4.7 at 8.8 eV and 4.4 at 10.1 eV."]}, "run_times": {"this_property": ["HSE06 single point with band energies (18 atoms, 16 k-points, bands at 6 k-points): 53 s on 16 vCPUs (Intel Xeon).", "r²SCAN+rVV10 single point with independent-particle optics (18 atoms, 48 k-points, 24-point k-mesh for the optics, 197 bands, k·p interpolation between the k-points): 4.3 min on 4 vCPUs (Intel Xeon).", "r²SCAN+rVV10 single point with independent-particle optics (18 atoms, 48 k-points, 1 k-point for the optics, 82 empty bands): 91 s on 4 vCPUs (Intel Xeon).", "Together these used 38 vCPU-minutes."]}}